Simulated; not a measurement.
{"material": "amorphous Hf₄₅Sr₂₂Ta₂₂Ti₁₁ oxide", "family": "amorphous high-κ oxides", "design": {"base": "Hf", "second": "Ti", "second_percent": 11, "third": "Ta", "third_percent": 22, "fourth": "Sr", "fourth_percent": 22, "nitrogen": 0}, "nominal_atomic_percent": {"Hf": 15.57, "O": 65.4, "Sr": 7.61, "Ta": 7.61, "Ti": 3.81}, "method": "One cell of this glass, which learned potentials quenched from the melt and DFT then relaxed. One cell's values scatter about the glass's. Springs kept the hot anions from pairing. So fast a quench leaves more disorder than a real glass has, and the composition may really crystallise or unmix. VASP then calculated the cells in r²SCAN+rVV10 at one k-point, without spin. A cell counts as relaxed if no force is over 0.15 eV/Å. A learned potential proposes how the ions follow a strain or a field, and directions in which it slides are pinned. That can leave one cell's modulus a fifth too high. The moduli are Voigt's averages, an upper bound. Neighbours are counted within 1.32 times the cation's usual distance to its three nearest anions, and their means are over the cations. The mean bond length averages each kind of bond's median. The formation energy is from the elements' crystals and molecules, whose runs had their own cutoff and k-meshes, with no correction. The electrons' responses are plain r²SCAN's. The spectrum is of independent electrons on a finer mesh, with the empty bands raised by HSE06's shift. Tauc's line is fitted where α is 30,000 to 200,000 per cm, and no gap is given where it ends well below the cells' lowest transitions. The index is at 633 nm, from ε∞ in a finite field, with that spectrum's dispersion.", "check_against_measurements": {"summary": "Against measurements on dense films and bulk glasses of oxides and oxynitrides, this method's mean error, and its root-mean-square error in a change, were: density 1% low and 5% (45 cases); Young's modulus 18% low and 21% (29 cases); index 1% high and 3% (34 cases); dielectric constant κ 3% low and 37% (76 cases); Tauc gap 13% low and 23% (31 cases, and 1 with no value). Over amorphous materials of all sorts, they were 1% high and 2% for 50 bond lengths, and 1% high and 13% for 53 coordination numbers. No formation energy or thermal conductivity was compared.", "properties": {"density": {"bar": "met", "least_change_taken_as_resolved": "12%"}, "Young's modulus": {"bar": "missed, with an error in a change of 21% (23% among films), against a bar of 11% and 64% for predicting no change", "least_change_taken_as_resolved": "26%"}, "refractive index": {"bar": "missed, with an error in a change of 4.1% among films, against a bar of 3.5% and 19% for predicting no change", "least_change_taken_as_resolved": "7%"}, "dielectric constant κ": {"bar": "missed, with an error in a change of 37% (45% among films), against a bar of 15% and 90% for predicting no change", "least_change_taken_as_resolved": "57%"}, "Tauc gap": {"bar": "missed, with an error in a change of 23%, against a bar of 9% and 39% for predicting no change", "least_change_taken_as_resolved": "26%"}, "mean bond length": {"bar": "missed, with an error in a change of 2.7% among films, against a bar of 2% and 22% for predicting no change", "least_change_taken_as_resolved": "4%"}, "mean coordination number": {"bar": "missed, with an error in a change of 13% (15% among films), against a bar of 10% and 69% for predicting no change", "least_change_taken_as_resolved": "17%"}}}, "atoms_in_the_cell": {"Hf": 16, "O": 68, "Sr": 8, "Ta": 8, "Ti": 4}, "density_g_per_cm3": 7.226, "youngs_modulus_gpa": 101.713, "mean_coordination": 6.111, "mean_bond_length_angstrom": 2.158, "formation_energy_ev_per_atom": -3.474, "bulk_modulus_gpa": 100.189, "shear_modulus_gpa": 38.215, "failures": [], "structure_from_the_learned_potential": {"cubic_cell_side_angstrom": 11.324, "positions_angstrom": {"Hf": [[8.776, 5.832, 6.106], [1.265, 1.715, 2.739], [5.955, 4.948, 8.538], [4.202, 7.39, 10.233], [1.765, 5.132, 9.012], [9.948, 7.864, 2.847], [7.169, 8.039, 4.346], [7.591, 4.849, 3.368], [1.392, 1.946, 10.879], [6.617, 10.765, 10.715], [9.161, 0.5, 6.477], [9.559, 5.69, 9.222], [10.166, 2.683, 8.725], [0.421, 4.107, 5.958], [6.55, 1.327, 8.023], [4.496, 0.52, 1.534]], "O": [[0.067, 3.526, 3.969], [3.622, 7.215, 3.175], [3.141, 2.959, 10.685], [8.403, 7.978, 6.078], [10.637, 0.687, 8.094], [11.318, 6.869, 1.944], [8.741, 8.152, 1.213], [1.599, 0.173, 4.257], [9.2, 3.824, 9.998], [2.137, 0.534, 9.467], [3.73, 9.195, 9.212], [6.535, 0.166, 1.226], [4.354, 3.391, 5.289], [2.394, 0.857, 1.261], [8.157, 6.672, 10.279], [5.403, 6.879, 8.686], [1.254, 5.701, 7.203], [2.037, 3.064, 6.707], [4.483, 0.013, 10.822], [7.576, 5.465, 1.393], [3.232, 5.516, 10.532], [10.618, 1.233, 2.932], [0.104, 5.857, 9.951], [7.808, 5.398, 7.851], [3.169, 8.212, 0.485], [6.873, 6.029, 5.161], [1.834, 5.64, 4.76], [5.745, 4.285, 3.394], [8.54, 3.143, 2.632], [6.352, 7.778, 2.458], [5.877, 4.287, 10.403], [3.884, 4.688, 7.933], [11.068, 9.691, 2.589], [4.368, 9.931, 2.35], [8.488, 1.996, 7.743], [7.049, 1.313, 9.945], [4.585, 1.204, 3.442], [7.256, 11.303, 6.711], [10.689, 10.538, 5.767], [4.276, 1.298, 7.766], [8.511, 9.299, 3.696], [2.548, 2.971, 3.504], [0.82, 3.237, 9.327], [0.643, 8.541, 7.17], [8.726, 4.079, 4.997], [1.867, 8.765, 4.63], [9.893, 7.092, 7.756], [0.794, 2.919, 1.17], [10.613, 2.213, 5.964], [5.793, 10.759, 8.758], [5.226, 6.563, 0.532], [5.913, 3.198, 7.524], [2.29, 7.258, 9.201], [0.141, 9.694, 9.975], [10.763, 5.861, 5.48], [8.747, 6.534, 3.731], [10.817, 8.182, 4.862], [8.661, 10.479, 10.74], [8.635, 1.05, 4.612], [10.705, 1.189, 10.506], [5.686, 8.754, 5.373], [2.954, 10.36, 7.22], [3.091, 7.513, 6.473], [3.647, 4.581, 1.907], [9.291, 9.906, 7.95], [6.161, 8.709, 10.973], [10.284, 4.348, 7.574], [5.041, 2.569, 1.255]], "Sr": [[1.349, 5.035, 2.456], [4.386, 5.952, 5.086], [0.814, 7.851, 11.29], [8.775, 11.054, 2.238], [6.658, 8.821, 7.622], [7.573, 2.989, 0.336], [3.989, 10.327, 4.771], [1.299, 0.798, 6.798]], "Ta": [[9.69, 2.531, 4.065], [4.271, 4.146, 0.235], [10.158, 10.848, 9.631], [4.473, 8.072, 1.889], [7.291, 7.16, 0.556], [2.41, 8.546, 7.76], [3.799, 11.148, 9.007], [0.478, 9.931, 4.286]], "Ti": [[1.042, 6.971, 5.592], [10.02, 8.634, 6.787], [3.937, 3.101, 6.961], [4.364, 3.049, 3.292]]}}, "structure_relaxed_by_dft": {"cubic_cell_side_angstrom": 11.303, "positions_angstrom": {"Hf": [[8.773, 5.825, 6.093], [1.257, 1.719, 2.727], [5.948, 4.939, 8.528], [4.189, 7.379, 10.217], [1.787, 5.103, 8.995], [9.929, 7.861, 2.843], [7.152, 8.023, 4.344], [7.586, 4.84, 3.365], [1.389, 1.945, 10.848], [6.588, 10.755, 10.7], [9.129, 0.489, 6.469], [9.553, 5.675, 9.198], [10.153, 2.678, 8.674], [0.43, 4.105, 5.949], [6.527, 1.317, 8.0], [4.48, 0.521, 1.539]], "O": [[0.085, 3.498, 3.961], [3.608, 7.211, 3.204], [3.118, 2.991, 10.656], [8.396, 7.971, 6.054], [10.616, 0.683, 8.068], [0.005, 6.864, 1.945], [8.729, 8.143, 1.201], [1.605, 0.19, 4.252], [9.184, 3.814, 9.957], [2.125, 0.536, 9.444], [3.708, 9.175, 9.209], [6.512, 0.171, 1.237], [4.336, 3.381, 5.286], [2.373, 0.848, 1.245], [8.14, 6.661, 10.248], [5.384, 6.862, 8.674], [1.251, 5.68, 7.192], [2.037, 3.056, 6.704], [4.467, 0.005, 10.815], [7.567, 5.453, 1.392], [3.214, 5.517, 10.526], [10.599, 1.22, 2.93], [0.115, 5.839, 9.927], [7.785, 5.409, 7.831], [3.161, 8.195, 0.496], [6.863, 6.017, 5.139], [1.841, 5.61, 4.748], [5.742, 4.271, 3.391], [8.522, 3.131, 2.632], [6.346, 7.761, 2.45], [5.883, 4.288, 10.392], [3.872, 4.685, 7.93], [11.054, 9.675, 2.56], [4.363, 9.917, 2.358], [8.457, 1.976, 7.739], [7.004, 1.32, 9.934], [4.573, 1.193, 3.451], [7.219, 11.273, 6.683], [10.669, 10.519, 5.76], [4.265, 1.298, 7.757], [8.495, 9.283, 3.676], [2.548, 2.976, 3.48], [0.818, 3.223, 9.279], [0.642, 8.504, 7.146], [8.732, 4.079, 4.986], [1.864, 8.761, 4.627], [9.874, 7.077, 7.732], [0.775, 2.917, 1.16], [10.586, 2.221, 5.979], [5.785, 10.727, 8.742], [5.21, 6.534, 0.539], [5.906, 3.199, 7.51], [2.293, 7.231, 9.18], [0.147, 9.67, 9.937], [10.758, 5.861, 5.452], [8.741, 6.524, 3.739], [10.792, 8.186, 4.845], [8.624, 10.464, 10.71], [8.62, 1.038, 4.608], [10.679, 1.189, 10.477], [5.68, 8.729, 5.394], [2.963, 10.333, 7.204], [3.096, 7.48, 6.452], [3.651, 4.61, 1.926], [9.26, 9.893, 7.933], [6.136, 8.686, 10.961], [10.245, 4.362, 7.539], [4.999, 2.562, 1.253]], "Sr": [[1.342, 5.022, 2.432], [4.378, 5.918, 5.082], [0.814, 7.841, 11.268], [8.752, 11.048, 2.23], [6.67, 8.768, 7.641], [7.599, 2.994, 0.326], [3.998, 10.305, 4.784], [1.306, 0.786, 6.797]], "Ta": [[9.673, 2.525, 4.07], [4.271, 4.167, 0.253], [10.13, 10.821, 9.603], [4.46, 8.054, 1.902], [7.276, 7.15, 0.55], [2.412, 8.516, 7.741], [3.793, 11.117, 8.996], [0.474, 9.928, 4.265]], "Ti": [[1.05, 6.952, 5.565], [10.012, 8.621, 6.761], [3.93, 3.096, 6.96], [4.359, 3.038, 3.294]]}}, "run_times": ["melt and quench on the learned potential PET-MAD-S 1.6 (with VASP's single points, to correct its pressure), 6 runs (101 to 104 atoms): 8,301 to 12,573 s each on 4 vCPUs (AMD EPYC).", "r²SCAN+rVV10 relaxation in VASP, 6 runs (101 to 104 atoms): 676 to 2,607 s each on 16 vCPUs (AMD EPYC).", "r²SCAN response to a field in VASP, 4 runs (102 to 104 atoms): 1,795 to 2,273 s each on 16 vCPUs (AMD EPYC, Intel Xeon).", "r²SCAN+rVV10 force constants in VASP, 4 runs (102 to 104 atoms): 958 to 1,618 s each on 16 vCPUs (AMD EPYC).", "r²SCAN+rVV10 elastic constants in VASP, 6 runs (101 to 104 atoms): 1,257 to 3,030 s each on 16 vCPUs (AMD EPYC, Intel Xeon).", "HSE06 levels in VASP, 4 runs (102 to 104 atoms): 266 to 382 s each on 16 vCPUs (AMD EPYC).", "r²SCAN optical spectrum in VASP, 4 runs (102 to 104 atoms): 720 to 1,767 s each on 16 vCPUs (AMD EPYC, Intel Xeon)."]}